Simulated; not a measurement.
{"formula": "NiCu3", "space_group": "Pmmn", "property": "electric field gradients and quadrupole couplings", "method": {"name": "r²SCAN", "program": "our DFT code", "known_error": "In our tests on 74 crystals, 83 quadrupole couplings of various elements lay typically 10% from the measured ones, and within 25% four times in five, though small ones can be far off."}, "notes": ["The gradients are for atoms at rest. Vzz is the tensor's principal value of largest size. A coupling is the size of eQVzz/h, for the isotope's tabulated quadrupole moment Q (Stone, IAEA, INDC(NDS)-0833, 2021). A site's number counts its element's sites in the structure's order.", "The gradient at Ni is less sure than the known error says. In our repeats of gradients over 0.3 × 10²¹ V/m² that passed our other checks, our DFT code's and VASP's sizes differed by over a quarter at 17 of 48 sites of Ni and 12 of 44 of Ir, against 4% of all others."], "caution": "Some of these results are doubtful; see the notes after them.", "structure": {"origin_choice": 2, "cell": {"a": 4.112, "b": 5.038, "c": 4.305}, "sites": [["Ni", "2a", 0.25, 0.25, 0.1692], ["Cu", "2b", 0.25, 0.75, 0.1672], ["Cu", "4e", 0.25, 0.5006, 0.6697]], "relaxed_in": "r²SCAN", "starting_structure": "a calculated one from the Alexandria database"}, "values": {"sites": {"Ni": {"Vzz_1e21_V_per_m2": 0.12, "asymmetry": 0.24, "isotope": "61Ni", "quadrupole_coupling_size_MHz": 0.485, "highest_NQR_line_MHz": 0.245}, "Cu1": {"Vzz_1e21_V_per_m2": -0.87, "asymmetry": 0.87, "Vzz_axis": "along b (towards a neighbouring Ni)", "isotope": "63Cu", "quadrupole_coupling_size_MHz": 4.62, "highest_NQR_line_MHz": 2.59}, "Cu2": {"Vzz_1e21_V_per_m2": 0.27, "asymmetry": 0.54, "Vzz_axis": "at 77° to its shortest bond (to Cu)", "isotope": "63Cu", "quadrupole_coupling_size_MHz": 1.42, "highest_NQR_line_MHz": 0.745}}}, "ground_state": {"method": "r²SCAN", "program": "our DFT code", "energy_above_hull_meV_per_atom": 40, "magnetic_order": "none"}, "notes_on_the_results": {"notes": ["At Cu2, a coarser mesh of k-points changes the gradient by 5%.", "By Löwdin's projections, Cu1's d orbitals hold 9.78 electrons, and dxy + dx²−y² − (dxz + dyz)/2 − dz² is 0.00, with z along the axis of Vzz; Cu2's d orbitals hold 9.78 electrons, and dxy + dx²−y² − (dxz + dyz)/2 − dz² is 0.00, with z along the axis of Vzz. These counts move charge from anions to cations, so they compare only between sites with like neighbours, and to about 0.03 electron. A positive imbalance makes Vzz more positive, but uneven p orbitals, which aren't counted, often outweigh it.", "At Ni, a coarser mesh of k-points may change the gradient by up to a quarter, or by 0.04 × 10²¹ V/m² where it is small.", "Where the asymmetry is near 1, Vzz's sign and axis say little.", "The remaining notes are on the crystal's structure and ground state.", "Another structure of this formula, one built by analogy with a form of PdCu₃, in space group P4/mmm, lies 15 meV per atom below the crystal."]}, "run_times": {"this_property": ["Our DFT code, r²SCAN single point with electric field gradients, 2 runs (8 atoms): 13 s (1,980 k-points) and 29 s (4,368 k-points) on 16 vCPUs (AMD EPYC).", "Our DFT code, r²SCAN single point (8 atoms, 1,008 k-points): 43 s on 4 vCPUs (AMD EPYC).", "Together these used 14 vCPU-minutes."]}}